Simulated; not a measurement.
{"material": "amorphous SiO₂/largely crystalline HfO₂ with an oxide layer of 75% Ca and 25% Ra", "family": "dipole layers between amorphous silica and largely crystalline hafnia", "design": {"dopant": "Ca", "codopant": "Ra", "share": 25}, "added_cations_1e14_per_cm2": {"Ca": 5.44, "Ra": 1.81}, "method": "Learned potentials made this structure. NEP89 quenched the two films, and PET-MAD relaxed them, and then, with every mass set to 25 u, melted the middle of the stack at 5000 K, held it at 3200 K for 4.5 ps, cooled it to 1400 K in 9 ps and then to 100 K, and relaxed it. r²SCAN at 500 eV (PAW, Γ point, dipole correction) then relaxed it for up to 12 steps, towards 0.12 eV/Å. Atoms tagged 0 stayed where the potentials put them, and those tagged 2 moved as one body. The undoped stacks' and crystalline oxides' values were calculated beforehand in the DFT code, with the same PAW files. A threshold shift is the vacuum step of a blank, which is the same stack with a layer of HfO₂, less this stack's.", "check_against_measurements": "This method missed its check: for six elements, differences between mean shifts were 0.32 V off, where 0.25 was allowed and predicting no change gives 0.44. That supports a large change's direction, and not its size. The other quantities are unchecked. No measured shift was compared for Ca. No measured shift was compared for Ra.", "limits": "There is no silicon channel, gate metal or fixed charge, and the layer was put at the interface by hand. The potentials have no explicit long-range electrostatics. PET-MAD's energies favour large dipoles more than r²SCAN's do, so it probably exaggerates differences between layers. The slab's free faces can set its gap. The melt's height is fixed by an assumed volume for each oxide, which the added thickness mostly repeats.", "note": "This is one small glass. Its step scatters from glass to glass by 0.6 to 1.2 V, depending on the layer, so only the mean of many is a prediction. A state's shares are as the DFT code divides it among the atoms, and another division would give other shares.", "zero_of_the_shifts": "The blank only adds HfO₂ to HfO₂, which should shift nothing, yet its vacuum step lies 0.26 ± 0.05 V from that of the stack with no layer, for an unknown cause. So the zero of these shifts is unsure by about that much, and those from the blank were mostly more negative than the measured ones.", "threshold_shift_of_all_cells_V": {"mean": -1.107, "standard_error": 0.083, "cells": 127, "mean_from_the_stack_with_no_layer": -0.846}, "r2SCAN": {"vacuum_step_hafnia_less_silica_eV": -1.043, "slab_gap_eV": 3.489, "highest_filled_state_shares": {"O": 0.95, "Si": 0.0, "Hf": 0.04, "Ca": 0.0, "Ra": 0.0}, "lowest_empty_state_shares": {"O": 0.42, "Si": 0.0, "Hf": 0.58, "Ca": 0.0, "Ra": 0.0}, "threshold_shift_V": -0.632, "largest_force_left_eV_per_angstrom": 0.396, "dopants": {"Ca": {"effective_coordination_number": 4.87, "oxygen_bond_angstrom": 2.356, "share_of_its_oxygens_on_Si": 0.79, "share_of_its_oxygens_on_Hf": 0.33}, "Ra": {"effective_coordination_number": 6.04, "oxygen_bond_angstrom": 2.814, "share_of_its_oxygens_on_Si": 0.36, "share_of_its_oxygens_on_Hf": 0.73}}, "Si_O_Si_bridges": 40, "oxygens_on_one_Si": 16, "O_O_bonds": 0}, "structure_from_the_learned_potentials": {"cell_angstrom": [10.5, 10.5, 29.0], "elements": "O O O Si O O O Si Si Si O O O O Si O O O O O O O O O O Si Si O O O Si Si O Si O O Si O O O Si Si Si O Si O O Si O O O O O O O O Si O Si O O Si Si O Si O Si Si O Si O O O Hf O O Hf O O Hf O O O Hf O O Hf Hf Hf O O Hf Hf O O O Hf Hf O O O O O O O Hf O Hf Hf Hf O O O O O O O Hf O O Hf O O Hf O Hf O O O Hf Hf O Hf O O O O O O O O Hf Hf O O Ca O O Ca O Ca Ra O O Ca Ra Ca O Ca O", "tags": "1001110110101101100000101001101011100010000010100111001000101100001101112212211111121222211122112122221221111212122211112211211111112121122221211111111111111111", "positions_angstrom": [[4.917, 4.181, 12.686], [8.244, 7.063, 5.133], [1.873, 1.411, 6.952], [6.439, 9.105, 17.191], [3.16, 3.111, 15.803], [2.2, 5.982, 10.058], [1.326, 9.439, 7.221], [7.22, 6.406, 10.951], [10.178, 2.826, 9.488], [7.905, 9.722, 8.428], [9.866, 1.525, 13.219], [9.821, 8.393, 6.411], [8.13, 5.561, 11.997], [3.334, 10.079, 12.185], [4.308, 3.884, 6.341], [4.962, 0.639, 14.142], [5.76, 3.365, 10.173], [9.495, 9.501, 8.758], [7.973, 9.884, 5.217], [5.726, 4.216, 5.618], [7.394, 2.097, 5.485], [3.8, 10.243, 7.446], [8.562, 10.266, 11.924], [7.485, 3.846, 7.534], [7.524, 5.955, 9.373], [7.238, 3.66, 5.922], [0.405, 1.994, 6.701], [1.188, 3.32, 9.614], [5.696, 6.592, 11.329], [1.698, 5.361, 7.688], [4.754, 0.272, 12.609], [2.68, 9.256, 8.069], [6.034, 9.76, 12.179], [2.124, 9.448, 11.276], [9.703, 1.854, 10.682], [7.784, 0.582, 7.547], [1.443, 4.853, 6.157], [3.001, 4.612, 5.647], [1.872, 5.605, 14.618], [8.394, 4.509, 5.143], [8.338, 4.94, 8.392], [3.43, 1.327, 7.342], [1.965, 6.646, 8.627], [0.536, 7.417, 8.684], [7.322, 9.427, 11.265], [4.382, 4.26, 7.945], [9.236, 4.132, 9.503], [0.031, 8.687, 7.814], [7.431, 8.528, 7.39], [2.419, 9.612, 9.655], [4.831, 1.613, 11.713], [7.102, 2.785, 12.545], [0.649, 3.451, 6.065], [0.347, 5.81, 5.354], [7.024, 9.899, 9.745], [4.195, 2.248, 6.254], [9.213, 5.822, 5.669], [9.158, 5.789, 7.296], [5.659, 3.027, 11.828], [9.852, 1.128, 5.821], [0.938, 4.694, 11.845], [0.27, 5.804, 14.83], [8.248, 0.815, 5.994], [3.086, 7.684, 8.008], [8.273, 8.459, 5.974], [10.147, 2.132, 8.097], [1.839, 4.432, 10.565], [4.37, 3.345, 9.33], [3.798, 1.894, 8.814], [9.899, 0.702, 11.857], [1.866, 7.956, 11.742], [3.38, 3.928, 10.518], [9.29, 1.017, 21.591], [5.367, 9.853, 22.292], [6.972, 2.527, 19.578], [4.093, 2.711, 23.49], [5.566, 6.174, 21.979], [7.34, 6.788, 21.009], [9.685, 7.849, 21.198], [3.485, 4.588, 19.295], [1.969, 8.264, 18.0], [9.858, 5.855, 19.68], [7.478, 7.912, 17.628], [2.986, 7.736, 23.236], [9.986, 8.008, 18.155], [1.198, 4.387, 21.797], [5.46, 2.641, 21.949], [7.92, 0.974, 23.128], [0.529, 6.383, 21.779], [8.151, 9.382, 20.196], [0.034, 2.671, 16.235], [8.471, 7.43, 19.413], [2.746, 4.39, 23.099], [3.547, 9.691, 23.685], [9.08, 3.803, 21.331], [2.99, 6.074, 17.703], [0.128, 2.585, 22.056], [2.586, 0.871, 19.858], [6.166, 8.122, 22.781], [7.015, 5.961, 23.477], [3.953, 4.294, 21.454], [6.481, 4.359, 21.572], [4.781, 6.211, 19.733], [8.88, 9.495, 23.09], [1.292, 8.332, 22.327], [0.464, 2.575, 18.185], [0.919, 2.212, 20.159], [7.885, 0.676, 19.449], [8.03, 4.203, 19.67], [8.141, 7.596, 22.651], [7.456, 2.735, 15.52], [9.289, 2.644, 23.609], [0.983, 9.937, 19.912], [1.615, 2.72, 23.662], [1.717, 6.145, 23.54], [1.27, 0.728, 22.121], [3.816, 9.776, 19.6], [0.903, 6.388, 18.307], [7.946, 7.929, 11.162], [7.304, 5.729, 18.73], [10.378, 9.824, 21.528], [4.02, 7.764, 21.578], [9.564, 0.794, 18.434], [8.883, 3.895, 16.118], [6.304, 0.031, 23.867], [6.0, 6.123, 17.2], [4.951, 5.804, 15.377], [3.699, 2.533, 19.388], [9.129, 3.577, 18.168], [3.58, 7.838, 19.2], [3.249, 5.01, 15.965], [10.162, 7.107, 14.111], [8.052, 4.287, 22.975], [0.117, 9.812, 15.957], [6.584, 0.912, 21.563], [1.53, 4.276, 18.448], [2.022, 6.515, 20.096], [6.814, 2.726, 23.458], [9.445, 6.02, 22.987], [3.97, 0.914, 21.614], [4.171, 6.002, 23.498], [0.564, 9.749, 17.84], [2.846, 1.11, 23.26], [5.075, 8.157, 17.482], [9.801, 4.534, 14.383], [9.254, 3.653, 12.348], [6.525, 10.406, 18.196], [10.496, 5.857, 16.468], [3.759, 6.103, 12.078], [1.84, 0.97, 17.892], [6.61, 4.894, 13.933], [1.561, 1.263, 14.682], [4.904, 4.449, 17.727], [6.969, 9.555, 15.741], [10.325, 6.95, 11.898], [5.124, 1.922, 16.912], [7.34, 0.923, 14.154], [0.758, 10.364, 11.587], [9.052, 8.152, 15.836], [7.538, 5.528, 16.036]]}, "structure_after_r2SCAN": {"cell_angstrom": [10.5, 10.5, 29.0], "elements": "O O O Si O O O Si Si Si O O O O Si O O O O O O O O O O Si Si O O O Si Si O Si O O Si O O O Si Si Si O Si O O Si O O O O O O O O Si O Si O O Si Si O Si O Si Si O Si O O O Hf O O Hf O O Hf O O O Hf O O Hf Hf Hf O O Hf Hf O O O Hf Hf O O O O O O O Hf O Hf Hf Hf O O O O O O O Hf O O Hf O O Hf O Hf O O O Hf Hf O Hf O O O O O O O O Hf Hf O O Ca O O Ca O Ca Ra O O Ca Ra Ca O Ca O", "tags": "1001110110101101100000101001101011100010000010100111001000101100001101112212211111121222211122112122221221111212122211112211211111112121122221211111111111111111", "positions_angstrom": [[5.198, 4.009, 12.66], [8.244, 7.063, 5.133], [1.873, 1.411, 6.952], [7.152, 9.162, 17.014], [3.621, 3.266, 15.707], [2.265, 5.977, 10.038], [1.326, 9.439, 7.221], [7.335, 6.351, 11.011], [10.288, 2.88, 9.459], [7.905, 9.722, 8.428], [10.001, 1.454, 13.249], [9.821, 8.393, 6.411], [8.274, 5.491, 12.024], [3.704, 9.833, 12.078], [4.308, 3.884, 6.341], [5.077, 0.56, 14.128], [5.849, 3.281, 10.091], [9.495, 9.501, 8.758], [7.973, 9.884, 5.217], [5.726, 4.216, 5.618], [7.394, 2.097, 5.485], [3.8, 10.243, 7.446], [8.987, 10.141, 11.708], [7.485, 3.846, 7.534], [7.546, 5.924, 9.409], [7.238, 3.66, 5.922], [0.405, 1.994, 6.701], [1.304, 3.39, 9.454], [5.835, 6.569, 11.432], [1.698, 5.361, 7.688], [5.032, 0.153, 12.594], [2.68, 9.256, 8.069], [6.459, 9.787, 12.314], [2.322, 9.481, 11.253], [9.961, 1.928, 10.714], [7.784, 0.582, 7.547], [1.443, 4.853, 6.157], [3.001, 4.612, 5.647], [2.563, 5.617, 14.086], [8.394, 4.509, 5.143], [8.338, 4.94, 8.392], [3.43, 1.327, 7.342], [1.965, 6.646, 8.627], [0.536, 7.417, 8.684], [7.61, 9.38, 11.256], [4.382, 4.26, 7.945], [9.307, 4.154, 9.461], [0.031, 8.687, 7.814], [7.431, 8.528, 7.39], [2.48, 9.672, 9.626], [5.053, 1.471, 11.652], [7.365, 2.61, 12.343], [0.649, 3.451, 6.065], [0.347, 5.81, 5.354], [7.089, 9.84, 9.788], [4.195, 2.248, 6.254], [9.213, 5.822, 5.669], [9.158, 5.789, 7.296], [5.891, 2.881, 11.736], [9.852, 1.128, 5.821], [0.985, 4.623, 11.75], [0.995, 5.826, 14.58], [8.248, 0.815, 5.994], [3.086, 7.684, 8.008], [8.273, 8.459, 5.974], [10.147, 2.132, 8.097], [1.937, 4.425, 10.503], [4.428, 3.321, 9.318], [3.798, 1.894, 8.814], [10.194, 0.739, 11.84], [1.806, 8.043, 11.625], [3.477, 3.917, 10.538], [10.132, 1.083, 21.413], [6.209, 9.919, 22.114], [7.786, 2.596, 19.463], [4.935, 2.777, 23.312], [6.408, 6.24, 21.802], [8.208, 6.782, 20.85], [10.51, 7.943, 20.987], [4.293, 4.618, 19.149], [2.738, 8.337, 17.868], [10.652, 5.919, 19.493], [8.251, 8.042, 17.444], [3.828, 7.802, 23.058], [10.751, 8.033, 17.924], [2.041, 4.453, 21.619], [6.302, 2.707, 21.771], [8.762, 1.04, 22.95], [1.371, 6.449, 21.601], [8.744, 9.397, 20.042], [0.628, 2.632, 16.071], [9.224, 7.511, 19.209], [3.588, 4.456, 22.921], [4.389, 9.757, 23.507], [9.919, 3.877, 21.158], [3.87, 6.18, 17.63], [0.97, 2.651, 21.878], [3.334, 0.919, 19.712], [7.008, 8.188, 22.603], [7.857, 6.027, 23.299], [4.795, 4.36, 21.276], [7.323, 4.425, 21.394], [5.628, 6.289, 19.53], [9.722, 9.561, 22.912], [2.134, 8.398, 22.149], [1.247, 2.656, 17.953], [1.647, 2.281, 19.953], [8.601, 0.716, 19.267], [8.826, 4.308, 19.521], [8.983, 7.662, 22.473], [8.021, 2.766, 15.213], [10.131, 2.71, 23.431], [1.742, 9.991, 19.72], [2.457, 2.786, 23.484], [2.559, 6.211, 23.362], [2.112, 0.794, 21.943], [4.581, 9.855, 19.431], [1.707, 6.487, 18.182], [8.131, 7.849, 11.16], [8.09, 5.821, 18.548], [11.22, 9.89, 21.35], [4.862, 7.83, 21.4], [10.296, 0.778, 18.272], [9.453, 3.816, 15.955], [7.146, 0.097, 23.689], [6.571, 6.084, 17.153], [5.421, 5.775, 15.348], [4.399, 2.568, 19.262], [9.883, 3.648, 17.999], [4.374, 7.911, 19.047], [3.61, 5.134, 15.836], [10.728, 7.106, 13.993], [8.894, 4.353, 22.797], [0.854, 9.835, 15.771], [7.426, 0.978, 21.385], [2.365, 4.35, 18.199], [2.816, 6.587, 19.963], [7.656, 2.792, 23.28], [10.287, 6.086, 22.809], [4.812, 0.98, 21.436], [5.013, 6.068, 23.32], [1.313, 9.815, 17.637], [3.688, 1.176, 23.082], [5.814, 8.216, 17.367], [10.438, 4.578, 14.335], [9.47, 3.607, 12.425], [7.263, 10.51, 17.952], [11.751, 5.908, 16.219], [3.953, 5.863, 12.203], [2.593, 1.022, 17.718], [6.893, 4.729, 13.975], [2.157, 1.308, 14.405], [5.703, 4.364, 17.712], [7.576, 9.57, 15.51], [10.437, 6.908, 11.791], [5.534, 1.853, 16.755], [7.77, 0.872, 13.993], [1.198, 10.652, 11.683], [9.738, 8.301, 15.638], [8.101, 5.44, 15.949]]}, "run_times": ["melt and quench of 2 cells with the learned potential PET-MAD, 64 runs (160 atoms): 3,443 to 6,582 s each on 4 vCPUs (AMD EPYC, Intel Xeon).", "r²SCAN relaxation, 127 runs (160 atoms): 231 to 2,718 s each on 16 vCPUs (AMD EPYC, Intel Xeon).", "HSE06 single point, 4 runs (160 atoms): 812 to 946 s each on 16 vCPUs (Intel Xeon)."]}